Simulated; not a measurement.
{"material": "NiAs", "structure_type": "space group P6_3/mmc", "space_group": "P6_3/mmc (194)", "method": "Plane-wave PAW DFT, on a perfect, fully ordered crystal. r²SCAN, PBEsol and RPBE each relaxed it at 0 K within its space group, and searched its primitive cell for a lower electronic or magnetic state. Each keeps its own lattice. The main method is r²SCAN, whose lattice and moments any further method takes, with no such search. Spin–orbit coupling is left out unless it's named. Each film or square line is a flawless single crystal at 295 K, with the bulk's bands, and with walls that are assumed to scatter every electron diffusely. Grain boundaries, liners, surface states and confinement are left out, so the narrowest widths only show that model's limit. It's solved in the relaxation-time approximation, in which each state takes the transport time of the nearest patch of the Fermi surface in the bulk's full Boltzmann solution for scattering by phonons. A mean is over 192 evenly spread orientations, as for long grains in series.", "lab_check": "This model passed its lab check on elemental metals' films. With diffuse faces the main method differed from 16 measured rises in resistivity of thin single-crystal films, of 6 elemental metals and nearly all from one laboratory, by 39% on average (12 too low), where our limit for passing is 50%, and gave about half of the one magnet's. It differed from 12 less certain values by a factor of 1.5 on average. An earlier study of this model missed a stricter limit on more films. Lines are unchecked. No compound has a firm check.", "conventional_cell_by_method": {"r²SCAN": {"a_A": 3.6034, "c_A": 5.0113}, "PBEsol": {"a_A": 3.5995, "c_A": 4.9441}, "RPBE": {"a_A": 3.6776, "c_A": 5.0856}}, "primitive_cell_in_r²SCAN": {"vectors_A": [[3.6034, 0.0, 0.0], [-1.8017, 3.1206, 0.0], [0.0, 0.0, 5.0113]], "fractional_sites": [["Ni", 0.0, 0.0, 0.0], ["Ni", 0.0, 0.0, 0.5], ["As", 0.3333, 0.6667, 0.25], ["As", 0.6667, 0.3333, 0.75]]}, "doubts": ["Some of these results are doubtful; see the notes after them."], "largest_difference_from_a_fuller_solution_on_the_Cartesian_axes_at_5_to_20_nm_percent": {"r²SCAN": 6.8}, "widths_nm": [2, 3, 4, 5, 7, 10, 15, 20, 30, 50], "mean_resistivity_uohm_cm": {"r²SCAN": {"bulk": 14.7, "film": [34.7, 28.5, 25.2, 23.1, 20.7, 18.8, 17.4, 16.7, 16.0, 15.4], "line": [57.3, 43.1, 35.9, 31.6, 26.6, 22.9, 20.0, 18.6, 17.2, 16.2]}}, "least_and_most_of_the_orientations_tried_in_r²SCAN_uohm_cm": {"film": {"5 nm": [20.0, 28.4], "10 nm": [17.2, 21.4], "20 nm": [15.7, 18.0]}, "line": {"5 nm": [27.7, 36.2], "10 nm": [21.3, 25.3], "20 nm": [17.7, 20.0]}}, "by_top_face_in_r²SCAN_uohm_cm": {"(0001), with the current along [11-20]": {"film": {"5 nm": 28.4, "10 nm": 21.4, "20 nm": 18.0}, "line": {"5 nm": 35.6, "10 nm": 24.9, "20 nm": 19.7}}, "(0001), with the current at right angles to [11-20]": {"film": {"5 nm": 28.4, "10 nm": 21.4, "20 nm": 18.0}, "line": {"5 nm": 36.2, "10 nm": 25.3, "20 nm": 20.0}}, "(10-10), with the current along [-12-10]": {"film": {"5 nm": 22.3, "10 nm": 18.8, "20 nm": 17.0}, "line": {"5 nm": 35.6, "10 nm": 24.9, "20 nm": 19.7}}, "(10-10), with the current at right angles to [-12-10]": {"film": {"5 nm": 22.1, "10 nm": 18.0, "20 nm": 15.8}, "line": {"5 nm": 31.5, "10 nm": 22.6, "20 nm": 18.0}}, "(11-20), with the current along [0001]": {"film": {"5 nm": 23.2, "10 nm": 18.4, "20 nm": 15.9}, "line": {"5 nm": 31.5, "10 nm": 22.6, "20 nm": 18.0}}, "(11-20), with the current at right angles to [0001]": {"film": {"5 nm": 24.8, "10 nm": 19.7, "20 nm": 17.3}, "line": {"5 nm": 36.2, "10 nm": 25.3, "20 nm": 20.0}}, "(10-11), with the current along [-12-10]": {"film": {"5 nm": 24.5, "10 nm": 19.7, "20 nm": 17.3}, "line": {"5 nm": 35.8, "10 nm": 25.0, "20 nm": 19.8}}, "(10-11), with the current at right angles to [-12-10]": {"film": {"5 nm": 21.6, "10 nm": 17.6, "20 nm": 15.8}, "line": {"5 nm": 30.7, "10 nm": 22.1, "20 nm": 17.9}}}, "no_result": {"PBEsol": "Its harmonic phonons have imaginary modes, of up to 2.5i meV, beside which the resistivity has no converged value. With any such modes left out, the bulk's mean came to 18.1 µΩ cm at 295 K, which may be far off.", "RPBE": "Its harmonic phonons have imaginary modes, of up to 1.5i meV, beside which the resistivity has no converged value. With any such modes left out, the bulk's mean came to 22.4 µΩ cm at 295 K, which may be far off."}, "mean_resistivity_of_a_10_nm_line": {"over_copper's_in_the_same_functional": {"r²SCAN": 2.82}}, "mean_resistivity_of_a_5_nm_line": {"over_copper's_in_the_same_functional": {"r²SCAN": 2.18}}, "notes_on_the_results": {"doubts": ["Its lattice has imaginary harmonic phonons at 295 K in PBEsol and RPBE, of up to 2.5i meV. Whether the real crystal keeps this structure wasn't calculated."]}, "run_times": ["r²SCAN relaxation of the crystal, with a search for lower electronic states, in the DFT code (4 atoms): 47 s on 32 vCPUs (Intel Xeon).", "PBEsol relaxation of the crystal, with a search for lower electronic states, in the DFT code (4 atoms): 24 s on 32 vCPUs (AMD EPYC).", "RPBE relaxation of the crystal, with a search for lower electronic states, in the DFT code (4 atoms): 30 s on 32 vCPUs (Intel Xeon).", "r²SCAN phonons and phonon-limited resistivity, in the DFT code (4 atoms): 843 s on 32 vCPUs (AMD EPYC 9755).", "PBEsol phonons and phonon-limited resistivity, in the DFT code (4 atoms): 257 s on 32 vCPUs (AMD EPYC).", "RPBE phonons and phonon-limited resistivity, in the DFT code (4 atoms): 466 s on 32 vCPUs (AMD EPYC 9755)."]}